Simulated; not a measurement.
{"formula": "MgF2", "space_group": "P4_2/mnm", "property": "surface energy and band edges", "of": {"face": "(1 0 1)", "termination": "F, with Mg at 0.77 Å beneath it as cut"}, "method": {"name": "r²SCAN on a slab, with HSE06 for the band edges that are marked so", "program": "dft", "known_error": "In our tests on ten faces, ionisation energies were on average 0.4 eV off in HSE06 and 0.8 in r²SCAN, and up to 1.1 and 1.7 too low (MgO), and seven faces' affinities 0.3 and 0.4 eV off on average, and up to 0.9 and 1.2; the surface energy is untested."}, "notes": ["The band edges are the crystal's own, and leave out the face's states in the gap.", "The cut breaks 15.6 Mg–F (1.99 Å) bonds per nm², for the two new faces together.", "The slab is bare and stoichiometric. A learned potential (PET-OMat) chose its cut and starting positions, from which r²SCAN relaxed it, with its middle held. A reconstruction may have been missed.", "The remaining notes are on the crystal's structure and ground state.", "The gap of a halide in r²SCAN is typically 25 to 35% too narrow, by our tests."], "caution": "Some of these results are doubtful; see the notes after them.", "values": {"surface_energy_J_per_m2": 0.9, "ionisation_energy_eV": 9.39, "electron_affinity_eV": 1.32, "ionisation_energy_hse06_eV": 10.52, "electron_affinity_hse06_eV": 1.05, "gap_at_face_eV": 7.12, "filled_surface_states_above_valence_top_eV": 0.59, "empty_surface_states_below_conduction_bottom_eV": 0.36, "tensile_surface_stress_averaged_over_directions_N_per_m": 0.9, "outer_atoms_move_out_from_slab_middle_A": {"F": -0.05}}, "structure": {"cell": {"a": 4.622, "c": 3.047}, "sites": [["Mg", "2a", 0, 0, 0], ["F", "4f", 0.3029, 0.3029, 0]], "relaxed_in": "r²SCAN", "starting_structure": "a measured one from the Crystallography Open Database", "slab": {"atoms": 42, "thickness_A": 17.8, "surface_cell": {"a": 4.62, "b": 5.54, "gamma": 90.0}}}, "ground_state": {"method": "r²SCAN", "program": "dft", "energy_above_hull_meV_per_atom": 0, "magnetic_order": "none"}, "notes_on_the_results": {"notes": ["The gap is wider than any in our tests, so the band edges may be off by more than in those."]}, "run_times": {"this_property": ["The learned potential PET-OMat, screening and relaxations of candidate slabs, 3 runs (at most 128 atoms): from 21 s (1 face) to 2.7 min (13 faces) on 16 vCPUs, summing to 3.7 min.", "r²SCAN relaxation in a fixed cell, 5 runs (cell with vacuum): from 12 s (30 atoms, 12 k-points, 3 steps) to 41 s (42 atoms, 18 k-points, 4 steps) on 16 vCPUs, summing to 2.3 min.", "r²SCAN relaxation in a fixed cell (18 atoms, 24 k-points, cell with vacuum, 4 steps): 63 s on 4 vCPUs (Intel Xeon).", "r²SCAN single point, 10 runs: from 3 s (6 atoms, 224 k-points) to 41 s (30 atoms, 35 k-points, cell with vacuum) on 4 vCPUs (Intel Xeon), summing to 3.2 min.", "r²SCAN single point, 2 runs (42 atoms, cell with vacuum): 21 s (28 k-points) and 21 s (20 k-points) on 16 vCPUs.", "r²SCAN single point with band energies, 3 runs (cell with vacuum): from 18 s (30 atoms, 35 k-points, bands at 37 k-points) to 45 s (42 atoms, 20 k-points, bands at 28 k-points) on 16 vCPUs (AMD EPYC), summing to 83 s.", "r²SCAN single point with band energies, 2 runs (6 atoms, bands at 1 k-point): 2 s (108 k-points) and 2 s (175 k-points) on 4 vCPUs (Intel Xeon).", "HSE06 single point with band energies (6 atoms, 108 k-points, bands at 2 k-points): 7 s on 16 vCPUs (Intel Xeon).", "HSE06 single point, 3 runs (cell with vacuum): from 47 s (18 atoms, 12 k-points) to 2.9 min (30 atoms, 9 k-points) on 16 vCPUs, summing to 5.4 min.", "Together these used 3.9 vCPU-hours.", "These runs were for 3 cuts of its faces together."]}}